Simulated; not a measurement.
{"material": "amorphous La₃₉Si₃₆Al₂₅ oxide", "nominal_atomic_percent": {"Al": 9.33, "La": 14.55, "O": 62.69, "Si": 13.43}, "how_its_cells_were_made": "The learned potential PET-MAD-S 1.6 cooled 6 melts of about 100 atoms (starting temperature 3700 to 4300 K) at 81 to 94 K/ps, with its pressure corrected to DFT's, to 45% of their starting temperature, and then to 300 K in a few ps. VASP, in r²SCAN+rVV10 without spin, then relaxed each glass's atoms and volume at 0 K. Springs kept the hot anions from pairing. So fast a quench leaves more disorder than a real glass has, and the composition may really crystallise or unmix.", "cell": "Number 6 of 6. One cell's values scatter about the glass's.", "atoms_in_the_cell": {"Al": 9, "La": 15, "O": 64, "Si": 14}, "structure": {"method": "A learned potential's quench, last relaxed in r²SCAN+rVV10 by our DFT code.", "cubic_cell_side_angstrom": 11.365, "positions_angstrom": {"Al": [[4.09, 0.77, 6.3], [9.23, 3.45, 2.49], [5.07, 8.23, 0.38], [10.55, 8.41, 0.86], [0.61, 10.21, 4.99], [11.06, 4.26, 4.43], [3.91, 2.82, 3.96], [9.26, 6.48, 2.75], [8.9, 1.25, 9.27]], "La": [[10.56, 9.8, 7.98], [5.19, 0.25, 9.29], [5.53, 7.2, 8.49], [8.02, 5.79, 11.32], [6.35, 10.08, 6.03], [5.42, 3.59, 6.77], [8.85, 9.94, 3.31], [9.31, 4.61, 7.6], [7.9, 9.62, 10.49], [2.0, 6.21, 6.92], [4.02, 3.39, 11.35], [2.37, 7.83, 2.47], [0.01, 4.07, 10.93], [9.2, 1.72, 5.59], [0.65, 1.14, 2.53]], "O": [[7.42, 0.4, 9.85], [1.99, 10.2, 3.88], [3.08, 6.81, 4.62], [7.54, 6.72, 2.35], [5.09, 7.73, 2.05], [0.9, 11.36, 9.12], [6.86, 7.67, 6.6], [10.48, 3.61, 5.95], [3.7, 2.29, 5.68], [3.15, 0.28, 7.72], [5.77, 6.58, 4.28], [6.9, 5.07, 8.84], [6.58, 0.27, 1.96], [10.03, 5.91, 9.82], [9.38, 0.69, 7.64], [4.19, 10.87, 5.06], [2.1, 3.0, 9.9], [0.21, 7.49, 8.16], [5.68, 0.79, 6.98], [9.9, 10.95, 10.0], [0.45, 4.45, 8.42], [7.73, 3.35, 6.44], [2.83, 1.26, 3.46], [3.75, 5.53, 10.58], [4.47, 4.42, 4.66], [1.23, 2.1, 7.52], [7.87, 2.46, 2.87], [8.75, 9.46, 6.15], [0.47, 8.79, 1.93], [4.58, 6.06, 6.59], [0.9, 11.0, 6.56], [5.4, 1.94, 3.62], [3.11, 7.33, 8.77], [3.5, 3.68, 2.39], [9.45, 6.94, 6.38], [3.35, 7.98, 11.36], [0.14, 6.0, 5.11], [0.14, 8.62, 5.59], [9.94, 6.78, 1.18], [2.92, 4.2, 7.62], [1.78, 5.72, 1.87], [9.74, 7.7, 3.9], [9.1, 9.42, 1.12], [8.23, 2.95, 9.32], [9.37, 4.0, 0.86], [10.72, 11.13, 4.21], [9.62, 4.93, 3.45], [1.36, 3.94, 3.89], [7.48, 0.36, 4.37], [4.12, 10.58, 2.36], [10.73, 8.41, 10.45], [4.54, 1.0, 0.32], [1.23, 3.2, 1.35], [10.48, 2.61, 3.42], [6.79, 8.92, 3.75], [5.51, 9.96, 0.23], [5.81, 9.57, 8.39], [10.53, 1.95, 10.0], [6.48, 3.98, 11.19], [6.38, 7.57, 10.79], [5.46, 2.77, 9.15], [8.62, 8.33, 8.5], [0.47, 0.37, 0.42], [1.2, 6.5, 10.44]], "Si": [[3.34, 11.11, 3.7], [8.36, 8.06, 6.92], [5.16, 11.22, 1.24], [1.56, 0.56, 7.73], [10.6, 7.32, 5.23], [4.44, 6.0, 4.96], [1.95, 4.23, 2.42], [11.19, 7.06, 9.66], [6.77, 3.61, 9.64], [6.79, 1.33, 3.22], [1.73, 3.43, 8.37], [6.31, 7.52, 3.1], [2.83, 6.82, 10.29], [11.22, 0.51, 10.34]]}}, "density": {"method": "The volume that VASP's r²SCAN+rVV10 gave after the learned potential's quench.", "known_error": "It was 4% from the measured density (root mean square) in 45 oxide glasses and dense films.", "g_per_cm3": 4.23}, "thermal_conductivity": {"method": "Calculated by the harmonic theory of Allen and Feldman, in r²SCAN+rVV10 without spin, by our plane-wave PAW DFT code. That relaxed the cell's atoms again at its volume, to 0.003 eV/Å, and found its force constants by perturbation theory, at 500 eV and Γ. They were interpolated to 4×4×4 wavevectors, with the long-ranged forces of the Born charges. A mode's diffusivity sums its couplings to the others by the heat flux, and we gave that sum's delta function a Gaussian's standard deviation of 1.2 meV, which is four spacings of the lower half of the modes. The modes have Bose–Einstein statistics, and the structure is frozen at every temperature. Anharmonicity, the long free paths of sound waves, any electrons' heat and a film's interfaces are left out.", "known_error": "It usually reads low, and it failed its check on films. For about 55 bulk oxide glasses at room temperature, it gave a median 0.8 of the measured value, and 0.65 to 1.1 for eight in ten. About a quarter of those were measured as diffusivities, which we multiplied by our own heat capacities. For 19 oxide and nitride films the median was 0.8 too, but that range was 0.5 to 1.6, and it predicted the changes between one laboratory's films no better than assuming none. In–Zn and In–Ga–Zn oxides read 0.45 to 0.75, and no oxide of Hf or Zr could be checked. Other temperatures are nearly unchecked, and the cold values can be much lower still, as Si₃N₄'s was at 100 K.", "at_300_k_w_per_m_k": 0.656, "along_x_y_and_z_at_300_k_w_per_m_k": [0.679, 0.658, 0.63], "by_temperature_w_per_m_k": {"100 K": 0.348, "150 K": 0.469, "200 K": 0.554, "250 K": 0.613, "300 K": 0.656, "400 K": 0.711, "500 K": 0.744, "600 K": 0.764}}, "dielectric_response": {"method": "Perturbation theory in r²SCAN+rVV10 by our DFT code, on a shifted 2×2×2 mesh, with the ions' part from the harmonic modes at Γ. One soft mode can dominate that part in a cell.", "known_error": "These weren't themselves checked against measurements. In 356 oxide cells both constants were a median 2% above those of a method in VASP, whose static constant erred by about 25% against measured oxides. That one was 1.6 to 1.8 times too high for five of nine films with much La or Zr, and only 0.4 to 0.6 of the four highest measured constants, those of Nb₂O₅, SrTa₂O₆, LaLuO₃ and a bismuth borate.", "electronic_dielectric_constant": 3.08, "static_dielectric_constant": 11.7, "mean_born_charges_e": {"Al": 2.73, "La": 3.94, "O": -2.0, "Si": 3.18}}, "run_times": ["r²SCAN+rVV10 relaxation, perturbation theory with a field and Allen–Feldman sums in our DFT code (102 atoms): 514 s on 16 vCPUs (AMD EPYC)."]}